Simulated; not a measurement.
{"formula": "Fe5Co3", "space_group": "Pmmm", "property": "optical response and colour of a metal", "method": {"name": "r²SCAN", "program": "dft", "known_error": "In our tests on 21 metals, its reflectance near 633 nm missed the measured one by 4 percentage points in the median, but by 19 to 28 in copper, TiN and AuAl₂, and in an earlier test by 38 in VN."}, "notes": ["The spectrum is that of independent particles, without local fields or spin–orbit coupling. The free electrons' damping isn't calculated, but taken as 0.1 eV. The transitions between bands are smeared by 0.1 eV, and their lifetimes, which would smooth peaks and dips, are left out.", "A reflectance is a flat surface's at normal incidence, and the colour is that of its mirror reflection in daylight. They and ε are means over polarisations. The film is free-standing and has that mean ε, and the sunlight is AM1.5G. The sphere is far smaller than the wavelength, and a value for a range is a mean over photon energy. The dip is the lowest clear local minimum from 390 to 750 nm, and its place is only rough.", "These are the figures of the magnetic order that is given, and can change much with that order. The plasma energy and colour can be far off if the moments are false.", "The lowest plasmon is taken as the first energy at which ε₁ rises through zero with an ε₂ under 2, or under 5 if that zero is sharp. The strongest peak of energy loss can lie far higher.", "The remaining notes are on the crystal's structure and ground state.", "r²SCAN can give a metal moments that are too large, or that the real one lacks, and can choose the wrong order."], "structure": {"cell": {"a": 2.83, "b": 4.016, "c": 8.039}, "sites": [["Fe", "1a", 0, 0, 0], ["Fe", "1c", 0, 0, 0.5], ["Fe", "1f", 0.5, 0.5, 0], ["Fe", "2r", 0, 0.5, 0.2511], ["Co", "1h", 0.5, 0.5, 0.5], ["Co", "2s", 0.5, 0, 0.2514]], "relaxed_in": "r²SCAN", "starting_structure": "a calculated one from the Alexandria database"}, "values": {"unscreened_plasma_energy_of_free_electrons_eV": 6.19, "least_unscreened_plasma_energy_over_polarisations_eV": 6.08, "polarisation_of_plasmon_and_onset": "none, as they are those of the mean ε", "lowest_plasmon_eV": 6.96, "interband_onset_eV": null, "reflectance_percent": {"450 nm": 52, "550 nm": 52, "633 nm": 54, "650 nm": 54}, "permittivity_at_633_nm": {"ε1": -0.33, "ε2": 20}, "dip_in_reflectance": {"wavelength_nm": 470, "reflectance_percent": 52}, "interband_ε2": {"0.5 eV": 20, "0.75 eV": 32, "1 eV": 30, "1.25 eV": 22, "1.5 eV": 20, "2 eV": 19, "3 eV": 19, "5 eV": 5.1}, "plasmonic_quality_−ε1/ε2_at_633_nm": 0.02, "colour_CIELAB": {"L*": 77, "a*": 1, "b*": 1, "C*": 1}, "sunlight_absorbed_by_an_opaque_piece_percent": 38, "daylight_through_a_10_nm_film_percent": 23, "width_of_hyperbolic_range_eV": 0.0, "absorption_of_a_small_sphere_in_water_um2_per_um3": {"400 to 700 nm": 13, "700 to 1350 nm": 5.7}, "mean_interband_ε2_from_800_to_2500_nm": 26}, "ground_state": {"method": "r²SCAN", "program": "dft", "energy_above_hull_meV_per_atom": 0, "magnetic_order": "ferromagnetic"}, "notes_on_the_results": {"notes": ["The free electrons' plasma energy is 6.19 eV (6.3 along a, 6.2 along b and 6.1 along c). The mean ε₁ first rises through zero at 2.10 eV, but with an ε₂ of 19 that is too damped to count as a plasmon. The lowest zero that is sharp, or has little loss, is the plasmon at 6.96 eV. By axis, the lowest plasmons are: none under 8 eV (a zero at 2.20 eV is too damped) along a, 6.96 eV (a zero at 1.96 eV is too damped) along b and 6.93 eV (a zero at 2.13 eV is too damped) along c.", "Up to 8 eV, the mean ε₂ of the transitions between bands has local peaks of 38 at 0.9 eV and 6.7 at 7.6 eV. It is already over 1 at 0.3 eV, the lowest energy that is looked at, so no onset is given. A clear window, in which it stays under 1 just above the plasmon, is looked for only where the plasmon lies under 5 eV.", "The absorption of a small sphere of it in water has no strong, clear peak between 0.5 and 5 eV, but rises to 92 μm² per μm³ by 5 eV. The sphere's plasmon needs ε₁ near −3.5 and a small ε₂.", "From 2.84 eV to 3.20 eV, ε₁ is negative for one polarisation and positive for another, and that is the widest of several such stretches. But to count as hyperbolic it has to be larger in size than ε₂ in both, and no such range is 0.05 eV wide. Within that stretch it comes nearest at 3.04 eV, where ε is −1.4 + 19i along a, −0.35 + 18i along b and 1.4 + 19i along c."]}, "run_times": {"this_property": ["r²SCAN single point with independent-particle optics (8 atoms, 936 k-points, 468-point k-mesh for the optics, 149 bands, k·p interpolation between the k-points, spin-polarised): 2.6 min on 16 vCPUs (Intel Xeon)."]}}